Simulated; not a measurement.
{"material": "amorphous Si₄₈Al₃₂Y₂₀ oxide", "family": "silicate glasses and oxynitrides", "design": {"base": "Si", "second": "Al", "second_percent": 32, "third": "Y", "third_percent": 20, "fourth": null, "fourth_percent": 0, "nitrogen": 0}, "nominal_atomic_percent": {"Al": 11.68, "O": 63.5, "Si": 17.52, "Y": 7.3}, "method": "One cell of this glass, which learned potentials quenched from the melt and DFT then relaxed. One cell's values scatter about the glass's. Springs kept the hot anions from pairing. So fast a quench leaves more disorder than a real glass has, and the composition may really crystallise or unmix. VASP then calculated the cells in r²SCAN+rVV10 at one k-point, without spin. A cell counts as relaxed if no force is over 0.15 eV/Å. A learned potential proposes how the ions follow a strain or a field, and directions in which it slides are pinned. That can leave one cell's modulus a fifth too high. The moduli are Voigt's averages, an upper bound. Neighbours are counted within 1.32 times the cation's usual distance to its three nearest anions, and their means are over the cations. The mean bond length averages each kind of bond's median. The formation energy is from the elements' crystals and molecules, whose runs had their own cutoff and k-meshes, with no correction. The electrons' responses are plain r²SCAN's. The spectrum is of independent electrons on a finer mesh, with the empty bands raised by HSE06's shift. Tauc's line is fitted where α is 30,000 to 200,000 per cm, and no gap is given where it ends well below the cells' lowest transitions. The index is at 633 nm, from ε∞ in a finite field, with that spectrum's dispersion.", "check_against_measurements": {"summary": "Against measurements on dense films and bulk glasses of oxides and oxynitrides, this method's mean error, and its root-mean-square error in a change, were: density 1% low and 5% (45 cases); Young's modulus 18% low and 21% (29 cases); index 1% high and 3% (34 cases); dielectric constant κ 3% low and 37% (76 cases); Tauc gap 13% low and 23% (31 cases, and 1 with no value). Over amorphous materials of all sorts, they were 1% high and 2% for 50 bond lengths, and 1% high and 13% for 53 coordination numbers. No formation energy or thermal conductivity was compared.", "properties": {"density": {"bar": "met", "least_change_taken_as_resolved": "12%"}, "Young's modulus": {"bar": "missed, with an error in a change of 21% (23% among films), against a bar of 11% and 64% for predicting no change", "least_change_taken_as_resolved": "26%"}, "refractive index": {"bar": "missed, with an error in a change of 4.1% among films, against a bar of 3.5% and 19% for predicting no change", "least_change_taken_as_resolved": "7%"}, "dielectric constant κ": {"bar": "missed, with an error in a change of 37% (45% among films), against a bar of 15% and 90% for predicting no change", "least_change_taken_as_resolved": "45%"}, "Tauc gap": {"bar": "missed, with an error in a change of 23%, against a bar of 9% and 39% for predicting no change", "least_change_taken_as_resolved": "26%"}, "mean bond length": {"bar": "missed, with an error in a change of 2.7% among films, against a bar of 2% and 22% for predicting no change", "least_change_taken_as_resolved": "4%"}, "mean coordination number": {"bar": "missed, with an error in a change of 13% (15% among films), against a bar of 10% and 69% for predicting no change", "least_change_taken_as_resolved": "17%"}}}, "atoms_in_the_cell": {"Al": 12, "O": 66, "Si": 18, "Y": 8}, "density_g_per_cm3": 3.145, "youngs_modulus_gpa": 81.075, "mean_coordination": 4.579, "mean_bond_length_angstrom": 1.879, "formation_energy_ev_per_atom": -3.23, "bulk_modulus_gpa": 52.869, "shear_modulus_gpa": 32.576, "failures": [], "structure_from_the_learned_potential": {"cubic_cell_side_angstrom": 11.141, "positions_angstrom": {"Al": [[3.075, 10.803, 7.247], [7.646, 1.136, 8.97], [7.931, 1.325, 1.599], [7.85, 8.459, 10.524], [0.549, 0.028, 8.654], [6.03, 6.587, 8.743], [2.915, 8.355, 2.035], [0.836, 3.809, 3.763], [5.338, 4.155, 10.673], [1.547, 6.212, 9.183], [1.553, 6.417, 4.472], [7.238, 10.562, 3.735]], "O": [[4.395, 4.674, 0.956], [8.238, 0.205, 7.548], [1.898, 0.418, 6.172], [6.677, 1.076, 0.423], [3.983, 7.282, 1.28], [0.221, 7.294, 8.925], [6.823, 8.085, 9.118], [6.615, 10.726, 5.405], [6.321, 7.271, 4.824], [6.972, 9.621, 0.301], [9.331, 4.25, 9.142], [9.546, 5.079, 6.477], [1.63, 7.511, 3.078], [1.433, 8.979, 1.205], [10.502, 5.845, 11.051], [11.054, 9.535, 3.489], [7.276, 2.739, 8.277], [10.698, 1.19, 7.649], [7.828, 2.993, 2.135], [4.467, 3.298, 9.491], [7.03, 5.212, 8.183], [8.488, 4.452, 4.271], [1.746, 2.87, 7.329], [10.341, 7.614, 1.81], [2.3, 4.886, 4.292], [7.074, 4.064, 10.616], [2.984, 9.072, 7.159], [1.306, 0.682, 2.055], [1.174, 7.555, 5.798], [11.091, 5.407, 4.311], [9.915, 11.102, 5.406], [0.772, 9.749, 9.859], [4.79, 0.143, 7.086], [2.556, 6.455, 7.787], [8.175, 7.042, 0.329], [2.48, 6.046, 10.632], [3.473, 9.9, 2.485], [7.942, 8.996, 3.684], [8.991, 1.586, 9.906], [8.209, 8.605, 6.303], [3.849, 1.473, 2.538], [4.437, 10.627, 11.017], [10.62, 3.225, 0.061], [6.462, 11.049, 9.329], [2.663, 1.878, 0.263], [5.328, 4.963, 5.336], [10.405, 3.143, 3.012], [0.714, 4.529, 9.206], [9.132, 7.02, 4.658], [4.196, 0.029, 4.633], [5.361, 7.081, 7.203], [9.363, 8.931, 9.769], [9.702, 1.007, 1.132], [9.17, 5.3, 2.033], [10.898, 9.677, 7.714], [2.37, 0.347, 8.742], [2.023, 3.243, 2.547], [0.64, 2.55, 5.065], [5.905, 10.943, 2.702], [5.083, 6.017, 10.149], [8.379, 0.561, 3.141], [3.292, 2.467, 5.249], [3.596, 7.083, 5.392], [9.022, 2.367, 6.195], [0.406, 1.077, 10.161], [5.893, 2.118, 5.352]], "Si": [[5.144, 6.533, 5.7], [5.347, 0.615, 5.613], [3.91, 6.082, 0.226], [1.947, 2.016, 5.948], [7.675, 4.071, 9.152], [9.481, 6.495, 1.013], [9.43, 0.863, 6.649], [10.822, 8.776, 9.145], [8.97, 3.883, 2.75], [6.032, 10.838, 10.957], [2.383, 1.857, 1.835], [10.229, 1.652, 10.893], [10.553, 4.494, 10.226], [0.405, 8.489, 2.371], [9.58, 5.496, 4.952], [4.363, 11.104, 3.027], [7.775, 7.965, 4.87], [2.609, 7.605, 6.677]], "Y": [[10.753, 3.438, 7.252], [2.552, 2.633, 9.391], [2.275, 10.759, 11.135], [7.159, 3.651, 6.158], [4.071, 3.668, 3.822], [10.437, 9.006, 5.681], [6.663, 9.674, 7.54], [10.567, 0.724, 3.3]]}}, "structure_relaxed_by_dft": {"cubic_cell_side_angstrom": 11.108, "positions_angstrom": {"Al": [[3.038, 10.795, 7.209], [7.594, 1.139, 8.925], [7.811, 1.329, 1.672], [7.896, 8.479, 10.512], [0.544, 11.067, 8.634], [6.086, 6.598, 8.746], [2.873, 8.355, 2.023], [0.802, 3.826, 3.692], [5.403, 4.167, 10.695], [1.548, 6.166, 9.18], [1.557, 6.411, 4.458], [7.175, 10.515, 3.712]], "O": [[4.424, 4.678, 0.997], [8.198, 0.219, 7.507], [1.903, 0.439, 6.097], [6.614, 1.119, 0.42], [3.981, 7.295, 1.299], [0.142, 7.15, 8.913], [6.893, 8.1, 9.087], [6.52, 10.618, 5.366], [6.276, 7.248, 4.804], [6.983, 9.631, 0.308], [9.369, 4.195, 9.129], [9.674, 5.149, 6.494], [1.624, 7.526, 3.087], [1.374, 8.947, 1.19], [10.5, 5.692, 0.019], [10.976, 9.511, 3.481], [7.256, 2.75, 8.261], [10.702, 1.182, 7.666], [7.684, 2.993, 2.232], [4.56, 3.327, 9.475], [7.084, 5.23, 8.193], [8.466, 4.452, 4.343], [1.793, 2.899, 7.237], [10.292, 7.541, 1.831], [2.296, 4.885, 4.241], [7.135, 4.066, 10.624], [2.969, 9.065, 7.134], [1.253, 0.721, 2.048], [1.156, 7.521, 5.799], [11.059, 5.425, 4.233], [9.912, 11.078, 5.417], [1.023, 9.522, 9.69], [4.739, 0.176, 7.043], [2.555, 6.451, 7.794], [8.177, 7.004, 0.266], [2.514, 6.046, 10.613], [3.412, 9.928, 2.399], [7.873, 8.952, 3.608], [8.925, 1.562, 9.876], [8.16, 8.606, 6.251], [3.797, 1.517, 2.44], [4.419, 10.596, 10.975], [10.68, 3.061, 0.016], [6.416, 11.021, 9.288], [2.552, 1.893, 0.175], [5.304, 4.937, 5.342], [10.316, 3.16, 2.986], [0.787, 4.464, 9.221], [9.098, 7.015, 4.644], [4.142, 0.047, 4.56], [5.366, 7.07, 7.213], [9.475, 8.959, 9.912], [9.556, 0.996, 1.186], [8.998, 5.298, 2.066], [10.806, 9.614, 7.727], [2.334, 0.401, 8.688], [1.968, 3.3, 2.447], [0.651, 2.551, 4.981], [5.867, 10.959, 2.659], [5.135, 6.024, 10.161], [8.304, 0.596, 3.224], [3.315, 2.479, 5.139], [3.579, 7.058, 5.396], [9.031, 2.392, 6.208], [0.267, 0.723, 10.244], [5.914, 2.071, 5.312]], "Si": [[5.128, 6.509, 5.713], [5.295, 0.6, 5.559], [3.939, 6.088, 0.248], [1.972, 2.036, 5.852], [7.71, 4.062, 9.144], [9.433, 6.429, 1.022], [9.428, 0.878, 6.658], [10.851, 8.679, 9.149], [8.863, 3.882, 2.796], [6.011, 10.826, 10.922], [2.31, 1.897, 1.757], [10.14, 1.518, 10.888], [10.587, 4.384, 10.233], [0.364, 8.459, 2.37], [9.587, 5.512, 4.96], [4.31, 0.016, 2.951], [7.73, 7.947, 4.821], [2.59, 7.592, 6.673]], "Y": [[10.768, 3.45, 7.247], [2.663, 2.651, 9.276], [2.253, 10.7, 11.088], [7.106, 3.606, 6.14], [4.056, 3.725, 3.706], [10.386, 8.975, 5.672], [6.614, 9.645, 7.495], [10.507, 0.743, 3.315]]}}, "run_times": ["melt and quench on the learned potential PET-MAD-S 1.6 (with VASP's single points, to correct its pressure), 6 runs (96 to 104 atoms): 6,564 to 12,192 s each on 4 vCPUs (AMD EPYC).", "r²SCAN+rVV10 relaxation in VASP, 6 runs (96 to 104 atoms): 271 to 1,987 s each on 16 vCPUs (AMD EPYC, Intel Xeon).", "r²SCAN response to a field in VASP, 4 runs (96 to 101 atoms): 727 to 1,194 s each on 16 vCPUs (AMD EPYC, Intel Xeon).", "r²SCAN+rVV10 force constants in VASP, 4 runs (96 to 101 atoms): 433 to 777 s each on 16 vCPUs (AMD EPYC, Intel Xeon).", "r²SCAN+rVV10 elastic constants in VASP, 6 runs (96 to 104 atoms): 710 to 989 s each on 16 vCPUs (AMD EPYC, Intel Xeon).", "HSE06 levels in VASP, 4 runs (96 to 101 atoms): 114 to 205 s each on 16 vCPUs (AMD EPYC, Intel Xeon).", "r²SCAN optical spectrum in VASP, 4 runs (96 to 101 atoms): 350 to 706 s each on 16 vCPUs (AMD EPYC, Intel Xeon)."]}